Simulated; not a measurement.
{"material": "amorphous In₇₀Mg₃₀ oxide", "nominal_atomic_percent": {"In": 29.79, "Mg": 12.77, "O": 57.45}, "how_its_cells_were_made": "The learned potential PET-MAD-S 1.6 cooled 6 melts of about 101 atoms (starting temperature 3000 to 3600 K) at 68 to 210 K/ps, with its pressure corrected to DFT's, to 45% of their starting temperature, and then to 300 K in a few ps. VASP, in r²SCAN+rVV10 without spin, then relaxed each glass's atoms and volume at 0 K. Springs kept the hot anions from pairing. So fast a quench leaves more disorder than a real glass has, and the composition may really crystallise or unmix.", "cell": "Number 2 of 6. One cell's values scatter about the glass's.", "atoms_in_the_cell": {"In": 30, "Mg": 13, "O": 58}, "structure": {"method": "A learned potential's quench, last relaxed in r²SCAN+rVV10 by our DFT code.", "cubic_cell_side_angstrom": 10.838, "positions_angstrom": {"In": [[1.66, 8.93, 7.51], [7.25, 10.6, 5.2], [1.53, 1.29, 2.06], [4.48, 0.86, 7.57], [2.23, 6.01, 2.9], [10.25, 4.15, 2.93], [4.55, 8.56, 5.1], [5.09, 2.56, 1.05], [10.7, 9.28, 4.55], [5.14, 5.05, 3.86], [5.24, 10.49, 2.52], [1.91, 3.59, 5.09], [6.65, 5.71, 7.05], [0.38, 10.03, 10.38], [10.01, 1.6, 5.06], [3.77, 9.72, 10.03], [9.76, 5.69, 9.35], [9.91, 2.16, 10.66], [7.58, 5.12, 1.28], [7.34, 3.08, 8.92], [6.71, 10.76, 10.29], [7.56, 2.27, 2.96], [1.3, 1.34, 7.41], [9.57, 4.66, 6.0], [7.98, 7.41, 3.93], [8.8, 10.12, 1.98], [1.76, 7.13, 10.35], [9.17, 7.87, 7.14], [5.0, 7.26, 1.63], [2.29, 9.1, 2.53]], "Mg": [[4.06, 1.31, 4.34], [3.84, 6.7, 7.49], [6.87, 2.73, 5.95], [6.34, 8.89, 7.7], [10.26, 7.0, 1.74], [9.03, 0.34, 7.98], [1.27, 4.39, 7.96], [1.35, 6.61, 5.69], [7.44, 7.7, 10.23], [2.75, 1.91, 10.14], [1.9, 4.37, 0.44], [4.14, 3.78, 7.17], [4.92, 5.02, 10.21]], "O": [[8.29, 6.36, 5.72], [6.08, 1.45, 4.4], [3.21, 6.23, 0.89], [10.75, 0.76, 8.94], [9.01, 6.58, 0.21], [10.14, 0.35, 0.87], [5.5, 10.22, 6.48], [7.5, 9.26, 0.68], [0.24, 0.07, 6.04], [3.65, 3.57, 0.03], [8.91, 3.17, 1.55], [2.46, 2.77, 8.41], [5.58, 4.35, 5.69], [0.92, 8.34, 0.97], [5.7, 2.47, 7.6], [8.79, 3.29, 4.48], [6.46, 6.39, 2.89], [6.14, 3.75, 2.48], [7.89, 4.0, 7.14], [6.35, 9.18, 3.77], [1.1, 2.56, 0.47], [5.72, 9.08, 9.51], [3.74, 1.41, 2.34], [4.12, 9.14, 1.3], [0.28, 3.0, 6.47], [8.08, 1.22, 9.54], [3.7, 10.13, 3.97], [7.94, 6.73, 8.5], [8.69, 0.56, 3.6], [8.64, 9.02, 5.35], [0.9, 10.49, 3.13], [3.1, 7.95, 9.0], [6.13, 6.4, 0.17], [9.53, 8.46, 2.89], [0.65, 2.48, 3.62], [0.19, 8.12, 6.25], [0.69, 5.34, 1.7], [6.5, 0.94, 1.44], [1.32, 7.69, 3.76], [0.46, 5.14, 4.63], [4.71, 0.85, 9.86], [4.03, 7.03, 3.56], [3.23, 2.04, 5.93], [3.19, 4.26, 3.54], [10.61, 5.74, 7.44], [2.22, 0.03, 0.13], [5.57, 7.46, 6.6], [1.11, 5.29, 9.73], [6.46, 3.76, 10.65], [8.18, 9.45, 8.16], [8.29, 1.21, 6.36], [2.88, 7.87, 6.21], [0.32, 8.41, 9.07], [2.58, 5.09, 6.61], [2.72, 10.64, 8.05], [9.34, 3.69, 9.46], [8.98, 5.8, 2.79], [4.91, 5.26, 8.3]]}}, "density": {"method": "The volume that VASP's r²SCAN+rVV10 gave after the learned potential's quench.", "known_error": "It was 4% from the measured density (root mean square) in 45 oxide glasses and dense films.", "g_per_cm3": 6.12}, "thermal_conductivity": {"method": "Calculated by the harmonic theory of Allen and Feldman, in r²SCAN+rVV10 without spin, by our plane-wave PAW DFT code. That relaxed the cell's atoms again at its volume, to 0.003 eV/Å, and found its force constants by perturbation theory, at 500 eV and Γ. They were interpolated to 4×4×4 wavevectors, with the long-ranged forces of the Born charges. A mode's diffusivity sums its couplings to the others by the heat flux, and we gave that sum's delta function a Gaussian's standard deviation of 1.1 meV, which is four spacings of the lower half of the modes. The modes have Bose–Einstein statistics, and the structure is frozen at every temperature. Anharmonicity, the long free paths of sound waves, any electrons' heat and a film's interfaces are left out.", "known_error": "It usually reads low, and it failed its check on films. For about 55 bulk oxide glasses at room temperature, it gave a median 0.8 of the measured value, and 0.65 to 1.1 for eight in ten. About a quarter of those were measured as diffusivities, which we multiplied by our own heat capacities. For 19 oxide and nitride films the median was 0.8 too, but that range was 0.5 to 1.6, and it predicted the changes between one laboratory's films no better than assuming none. In–Zn and In–Ga–Zn oxides read 0.45 to 0.75, and no oxide of Hf or Zr could be checked. Other temperatures are nearly unchecked, and the cold values can be much lower still, as Si₃N₄'s was at 100 K.", "at_300_k_w_per_m_k": 0.868, "along_x_y_and_z_at_300_k_w_per_m_k": [0.882, 0.889, 0.834], "by_temperature_w_per_m_k": {"100 K": 0.46, "150 K": 0.622, "200 K": 0.736, "250 K": 0.815, "300 K": 0.868, "400 K": 0.932, "500 K": 0.966, "600 K": 0.986}}, "dielectric_response": {"method": "Perturbation theory in r²SCAN+rVV10 by our DFT code, on a shifted 2×2×2 mesh, with the ions' part from the harmonic modes at Γ. One soft mode can dominate that part in a cell.", "known_error": "These weren't themselves checked against measurements. In 356 oxide cells both constants were a median 2% above those of a method in VASP, whose static constant erred by about 25% against measured oxides. That one was 1.6 to 1.8 times too high for five of nine films with much La or Zr, and only 0.4 to 0.6 of the four highest measured constants, those of Nb₂O₅, SrTa₂O₆, LaLuO₃ and a bismuth borate.", "electronic_dielectric_constant": 4.15, "static_dielectric_constant": 14.9, "mean_born_charges_e": {"In": 3.18, "Mg": 2.06, "O": -2.11}}, "notes_on_the_results": {"remarks": ["2 of the 6 melts showed Bragg peaks at first, and ended amorphous only when cooled again, faster."]}, "run_times": ["r²SCAN+rVV10 relaxation, perturbation theory with a field and Allen–Feldman sums in our DFT code (101 atoms): 625 s on 16 vCPUs (AMD EPYC)."]}